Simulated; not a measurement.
{"formula": "C14H18O6", "space_group": "P-1", "property": "effective masses", "method": {"name": "r²SCAN+rVV10 without spin–orbit coupling or phonons, as the bare bands' conductivity masses, averaged over each edge's carriers at 300 K", "program": "The DFT code and BoltzTraP2 26.3.1"}, "notes": ["A carrier's mass is the harmonic mean over directions.", "The distance to the next band is the least at one k-point, among the states within 0.1 eV of the edge.", "Values are capped at 50 mₑ. A heavier mass is only rough, and the interpolation's noise can make it far too light.", "Coordinates of k are in the reciprocal axes of the conventional cell.", "The remaining notes are on the crystal's structure and ground state.", "In a crystal of molecules, the gap in r²SCAN+rVV10 was typically 35 to 45% narrower than by G₀W₀ in our tests."], "structure": {"cell": {"a": 4.705, "b": 6.625, "c": 10.78, "alpha": 84.29, "beta": 78.96, "gamma": 71.24}, "sites": [["C", "2i", 0.0162, 0.284, 0.2313], ["C", "2i", 0.0889, 0.9148, 0.3307], ["C", "2i", 0.2325, 0.0911, 0.2877], ["C", "2i", 0.2807, 0.7325, 0.4014], ["C", "2i", 0.2866, 0.6387, 0.9315], ["C", "2i", 0.3992, 0.7167, 0.0207], ["C", "2i", 0.3884, 0.4203, 0.911], ["H", "2i", 0.0343, 0.8518, 0.2516], ["H", "2i", 0.1292, 0.0246, 0.6054], ["H", "2i", 0.1295, 0.4038, 0.1954], ["H", "2i", 0.1831, 0.6432, 0.6976], ["H", "2i", 0.3024, 0.1406, 0.3677], ["H", "2i", 0.33, 0.4433, 0.4613], ["H", "2i", 0.3172, 0.8868, 0.0355], ["H", "2i", 0.3009, 0.3552, 0.8436], ["H", "2i", 0.4398, 0.0319, 0.2181], ["O", "2i", 0.0815, 0.787, 0.8692], ["O", "2i", 0.2103, 0.5556, 0.4042], ["O", "2i", 0.4818, 0.7478, 0.4549]], "relaxed_in": "r²SCAN+rVV10", "starting_structure": "a measured one from the Crystallography Open Database"}, "values": {"electron_mass_mₑ": 4.6, "electron_masses_by_direction_mₑ": {"at 7° from [1−1−1]": 2.9, "at 21° from [1−11]": 5.1, "at 17° from [110]": 10}, "electron_density_of_states_mass_mₑ": 4.6, "effective_density_of_conduction_states_at_300_K_per_cm3": 2.5e+20, "conduction_bottom_at": "zone-boundary point k = (0.5, 0, 0)", "distance_to_the_next_conduction_band_eV": 0.21, "hole_mass_mₑ": 10, "hole_masses_by_direction_mₑ": {"along a": 3.5, "at 2° from the normal to the ac plane": "over 50", "normal to the ab plane": "over 50"}, "hole_density_of_states_mass_mₑ": 11, "effective_density_of_valence_states_at_300_K_per_cm3": 8.9e+20, "valence_top_at": "zone-boundary point k = (0.5, 0.5, 0.5)", "distance_to_the_next_valence_band_eV": 1.47}, "ground_state": {"method": "r²SCAN+rVV10", "program": "dft", "energy_above_hull_meV_per_atom": 161, "magnetic_order": "none"}, "notes_on_the_results": {"notes": ["Holes, whose edge lies at the zone-boundary point k = (0.5, 0.5, 0.5): 3.51 mₑ along a, 120 at 2° from the normal to the ac plane and 510 normal to the ab plane, with a harmonic mean of 10.2. Their density-of-states mass, with all bands and valleys, is 10.8 mₑ. At the edge's own wavevector, the next band lies 1.56 eV lower. Among the states within 0.1 eV of the edge, that vertical distance falls to about 1.47 eV.", "The remaining notes are on the crystal's structure and ground state.", "Its volume ends 9% smaller than in the measured structure from which it began. The calculation leaves out thermal and zero-point expansion."], "on_the_method": {"known_error": "We have no test on crystals of molecules or on bands as narrow as its electrons' and holes', whose masses depend strongly on the functional, and whose real carriers often hop as small polarons."}}, "run_times": {"this_property": ["r²SCAN+rVV10 single point with band energies, 4 runs (38 atoms, 32 k-points): from 11 s (bands at 99 k-points) to 18 s (bands at 320 k-points) on 16 vCPUs (AMD EPYC), summing to 60 s.", "BoltzTraP2, band interpolation and Boltzmann transport (38 atoms, 3 bands, 355 irreducible k-points): 4 s on 4 vCPUs (AMD EPYC).", "Together these used 16 vCPU-minutes."]}}